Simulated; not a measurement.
{"formula": "Y2MgPt2", "space_group": "P4/mbm", "property": "orbital make-up of the electronic states", "method": {"name": "r²SCAN, with Löwdin's projections of the states", "program": "our DFT code", "known_error": "In our tests on 61 crystals, our DFT code and VASP agreed within 0.05 eV on a centre and 1 point on a share nine times in ten, but another choice of orbitals often changes a share by 10 to 60% of itself, and typically moves a centre by 0.1 eV, or by 0.3 for an early metal's d and 0.7 for a metal's p."}, "notes": ["Our DFT code projects the states on free atoms' orbitals, made orthogonal by Löwdin's method, and our own script averages over energy, so counts and shares are approximate.", "A shell's centre is the mean energy of the middle 80% of its filled states, over all its element's atoms, and its marks are the means around their 10% and 90% points. Its count includes its share of the bonds, so a formally empty shell has one too.", "Energies are from the Fermi level, and states are counted down to −12 eV, or −17 for Y 4d. A shell may have gaps between its marks, so its centre is a mean and needn't be a level. Weight in a distant band can pull a mark far out, and the centre too.", "Densities of states are of both spins, and are converged to about 5%, except beside narrow peaks and in dips. Those at the Fermi level are averaged over about 0.1 eV, so beside a steep edge they take in its tail.", "The rest of the states lies in shells that aren't named, such as most elements' outer s, or in no orbital, as between the atoms. Most metals' empty p shells aren't projected on, so their neighbours' counts and shares take in part of that weight.", "The d shell of Y is wide enough to take in part of the neighbours' states, so its weight in the filled states and at the Fermi level can be too high.", "These states are calculated without spin–orbit coupling, which would split Pt 5d."], "values": {"filled_shells": {"Y 4d": {"electrons_per_atom": 2.1, "centre_eV": -2.81, "lower_mark_eV": -4.8, "upper_mark_eV": -0.3}, "Pt 5d": {"electrons_per_atom": 9.1, "centre_eV": -3.53, "lower_mark_eV": -4.5, "upper_mark_eV": -2.4}}, "states_at_the_fermi_level_per_eV_per_atom": 0.63, "mean_states_per_eV_per_atom_in_ranges_from_the_fermi_level": {"−1.5 to 0 eV": 0.4, "−0.3 to 0 eV": 0.49, "0 to 0.3 eV": 0.9, "0 to 1.5 eV": 0.66}, "shares_at_the_fermi_level_percent": {"Y 4d": 59, "Pt 5d": 9, "the rest": 32}, "states_at_the_fermi_level_per_eV_per_atom_of_its_element": {"Y 4d": 0.93, "Pt 5d": 0.15}}, "structure": {"cell": {"a": 7.606, "c": 3.812}, "sites": [["Y", "4g", 0.1648, 0.6648, 0], ["Mg", "2b", 0, 0, 0.5], ["Pt", "4h", 0.363, 0.863, 0.5]], "relaxed_in": "r²SCAN", "starting_structure": "a calculated one from the Open Quantum Materials Database"}, "ground_state": {"method": "r²SCAN", "program": "our DFT code", "energy_above_hull_meV_per_atom": 42, "magnetic_order": "none"}, "notes_on_the_results": {"notes": ["Within 1.5 eV of the Fermi level the density of states, per eV and atom and averaged over about 0.1 eV, is highest (1.00) at +0.20 eV. It stays above half of that from −0.13 to +0.97 eV. Within 1.5 eV of the Fermi level it is lowest (0.25) at −0.95 eV."]}, "run_times": {"this_property": ["Our DFT code, r²SCAN single point with density of states (10 atoms, 225 k-points, 1,377-point k-mesh for the density of states): 20 s on 16 vCPUs (AMD EPYC)."]}}